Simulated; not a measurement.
{"formula": "BaLa2Ni", "space_group": "R3m", "property": "relaxed structure and formation energy", "method": {"name": "r²SCAN", "program": "dft", "known_error": "On alloys and other crystals with few anions or none in our tests, it missed measured formation enthalpies by 0.05 eV per atom and volumes by 1.5% on average. Its competing phases and elements may have used any of our builds. Put on one zero, their energies agreed within 0.13 meV per atom in nine of ten, but about one magnetic run in fifty ended in another state."}, "notes": ["A learned potential took the relaxation's first steps, and DFT finished it. No distortion of lower symmetry was looked for, except any that an order of spins or orbitals brings, so the crystal may be unstable against one.", "The hull is built from a list of measured and predicted phases of these elements, in the same method. Most of those were relaxed by a learned potential and then loosely by DFT, which in a few left the potential's cell as it was.", "In our tests the cohesive energies of 22 transition metals missed by 0.4 eV per atom on average, and a compound carries its elements' errors in proportion.", "The states at the Fermi level are averaged over about 0.1 eV.", "A label such as La1 counts that element's sites, in the structure's order.", "Our list of phases has no other structure of this formula, so none was compared."], "caution": "Some of these results are doubtful; see the notes after them.", "values": {"formation_energy_eV_per_atom": -0.079, "energy_above_hull_meV_per_atom": 79, "cohesive_energy_eV_per_atom": 3.72, "band_gap_eV": 0.0, "states_at_fermi_level_per_eV_per_atom": 0.91, "unenhanced_sommerfeld_coefficient_mJ_per_K2_per_mol_of_atoms": 2.15, "density_g_per_cm3": 5.08, "volume_Å3_per_atom": 38.76, "magnetic_order": "ferromagnetic", "kind_of_order_is_decided_in_this_method": false, "net_moment_μB_per_formula_unit": 0.19, "dimensions_of_bonding": 3, "is_polar": true, "nearest_neighbours_Å": {"La–Ni": 2.84, "Ba–Ba": 4.24}, "neighbours": {"Ba": "6 Ba at 4.24 Å and 6 La (3 at 4.24 and 3 at 4.34 Å)", "La1": "3 Ni at 2.84 Å, 9 La (3 at 3.82 and 6 at 4.24 Å) and 3 Ba at 4.24 Å", "La2": "3 Ni at 2.87 Å, 9 La (3 at 3.82 and 6 at 4.24 Å) and 3 Ba at 4.34 Å", "Ni": "6 La (3 at 2.84 and 3 at 2.87 Å) [octahedron, angles 84 to 97°]"}, "lowest_mixture_of_other_formulas": [{"formula": "La7Ni3", "space_group": "P6_3mc", "share_of_atoms": 0.625, "formation_energy_eV_per_atom": -0.2, "structure_is_from": "the Materials Project"}, {"formula": "Ba", "share_of_atoms": 0.25}, {"formula": "LaNi", "space_group": "Cmcm", "share_of_atoms": 0.125, "formation_energy_eV_per_atom": -0.264, "structure_is_from": "the Materials Project"}], "energy_above_that_mixture_meV_per_atom": 79}, "structure": {"cell": {"a": 4.237, "c": 29.921}, "sites": [["Ba", "3a", 0, 0, 0], ["La", "3a", 0, 0, 0.2177], ["La", "3a", 0, 0, 0.4532], ["Ni", "3a", 0, 0, 0.8364]], "relaxed_in": "r²SCAN", "before_relaxation": {"source": "a calculated one from the Alexandria database", "space_group": "R3m", "cell": {"a": 4.194, "c": 30.05}, "sites": [["Ba", "3a", 0, 0, 0], ["La", "3a", 0, 0, 0.2183], ["La", "3a", 0, 0, 0.4518], ["Ni", "3a", 0, 0, 0.8355]]}}, "notes_on_the_results": {"notes": ["In a separate calculation of its elastic constants at 0 K, a strain lowered the structure's energy, so it came out mechanically unstable. These values are for it undistorted.", "The formation energy is relative to bcc Ba, double hcp La and ferromagnetic fcc Ni.", "The magnetic order is undecided, since a rougher run with opposed spins, which are slight within the atomic spheres, ended near or below parallel spins and wasn't followed up. DFT often gives a metal weak moments that the real one lacks, so this one's may not be real."]}, "run_times": {"relaxation_and_ground_state": ["The learned potential PET-OMat, first guess at the structure, which DFT may not use (4 atoms): 10 s on 4 vCPUs (AMD EPYC).", "r²SCAN single point, 7 runs: from 9 s (4 atoms, 392 k-points, light settings) to 32 s (4 atoms, 392 k-points, spin-polarised, light settings) on 4 vCPUs (AMD EPYC), summing to 3.0 min.", "r²SCAN single point (8 atoms, 196 k-points, spin-polarised, light settings): 28 s on 16 vCPUs (AMD EPYC).", "r²SCAN relaxation, 4 runs (4 atoms): from 14 s (1,728 k-points, 3 steps) to 2.0 min (1,728 k-points, spin-polarised, 6 steps) on 16 vCPUs (AMD EPYC), summing to 3.8 min.", "r²SCAN relaxation (4 atoms, 338 k-points, 6 steps): 21 s on 4 vCPUs (AMD EPYC).", "r²SCAN single point with band energies, 2 runs (4 atoms, 1,728 k-points, bands at 180 k-points, spin-polarised): 37 to 60 s each on 16 vCPUs (AMD EPYC).", "Together these used 1.8 vCPU-hours."]}}